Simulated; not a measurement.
{"formula": "ZrNb4Ru5", "space_group": "P4/mmm", "property": "optical response and colour of a metal", "method": {"name": "r²SCAN", "program": "dft", "known_error": "In our tests on 21 metals, its reflectance near 633 nm missed the measured one by 4 percentage points in the median, but by 19 to 28 in copper, TiN and AuAl₂, and in an earlier test by 38 in VN."}, "notes": ["The spectrum is that of independent particles, without local fields or spin–orbit coupling. The free electrons' damping isn't calculated, but taken as 0.1 eV. The transitions between bands are smeared by 0.1 eV, and their lifetimes, which would smooth peaks and dips, are left out.", "A reflectance is a flat surface's at normal incidence, and the colour is that of its mirror reflection in daylight. They and ε are means over polarisations. The film is free-standing and has that mean ε, and the sunlight is AM1.5G. The sphere is far smaller than the wavelength, and a value for a range is a mean over photon energy. The dip is the lowest clear local minimum from 390 to 750 nm, and its place is only rough.", "These are the figures of the magnetic order that is given, and can change much with that order. The plasma energy and colour can be far off if the moments are false.", "The lowest plasmon is taken as the first energy at which ε₁ rises through zero with an ε₂ under 2, or under 5 if that zero is sharp. The strongest peak of energy loss can lie far higher. Over 8 eV ε₁ often grazes zero, so the plasmon can be many eV wide, and another zero could have counted. Its energy hasn't been tested against measurement."], "caution": "The crystal's structure or ground state is in some doubt; see the notes after the results.", "values": {"unscreened_plasma_energy_of_free_electrons_eV": 4.91, "least_unscreened_plasma_energy_over_polarisations_eV": 4.06, "polarisation_of_plasmon_and_onset": "across c", "lowest_plasmon_eV": 11.1, "interband_onset_eV": null, "reflectance_percent": {"450 nm": 62, "550 nm": 54, "633 nm": 51, "650 nm": 50}, "permittivity_at_633_nm": {"ε1": 13, "ε2": 23}, "dip_in_reflectance": {"wavelength_nm": 690, "reflectance_percent": 49}, "interband_ε2": {"0.5 eV": 96, "0.75 eV": 49, "1 eV": 29, "1.25 eV": 22, "1.5 eV": 20, "2 eV": 23, "3 eV": 28, "5 eV": 18}, "colour_CIELAB": {"L*": 79, "a*": 0, "b*": -6, "C*": 6}, "sunlight_absorbed_by_an_opaque_piece_percent": 39, "daylight_through_a_10_nm_film_percent": 15, "width_of_hyperbolic_range_eV": 0.0, "absorption_of_a_small_sphere_in_water_um2_per_um3": {"400 to 700 nm": 7.6, "700 to 1350 nm": 5.5}, "mean_interband_ε2_from_800_to_2500_nm": 37}, "structure": {"cell": {"a": 3.212, "c": 15.607}, "sites": [["Zr", "1a", 0, 0, 0], ["Nb", "2g", 0, 0, 0.2051], ["Nb", "2g", 0, 0, 0.4016], ["Ru", "1d", 0.5, 0.5, 0.5], ["Ru", "2h", 0.5, 0.5, 0.1062], ["Ru", "2h", 0.5, 0.5, 0.3042]], "relaxed_in": "r²SCAN", "starting_structure": "a calculated one from the Alexandria database"}, "ground_state": {"method": "r²SCAN", "program": "dft", "energy_above_hull_meV_per_atom": 82, "magnetic_order": "ferromagnetic", "kind_of_order_is_decided_in_this_method": false}, "notes_on_the_results": {"notes": ["The free electrons' plasma energy is 4.91 eV (5.3 across c and 4.1 along c). The plasmon is given for light polarised across c, where the crystal conducts best. That polarisation's ε₁ first rises through zero at 1.43 eV, but with an ε₂ of 21 that is too damped to count as a plasmon. The lowest zero that is sharp, or has little loss, is the plasmon at 11.10 eV.", "Up to 8 eV, the mean ε₂ of the transitions between bands has a local peak of 37 at 2.6 eV. For light polarised across c, the ε₂ of the transitions between bands is already over 1 at 0.3 eV, the lowest energy that is looked at, so no onset is given. A clear window, in which it stays under 1 just above the plasmon, is looked for only where the plasmon lies under 5 eV.", "At 633 nm, depending on the polarisation, it reflects 49% across c and 53% along c, a contrast of 4 points.", "Between 0.5 and 5 eV, a small sphere of it in water absorbs with its most prominent peak at 1.50 eV, where its cross-section for each volume is 7.2 μm² per μm³ and ε is 2.3 + 20i. By 5 eV that cross-section has risen further, to 29. The sphere's plasmon needs ε₁ near −3.5 and a small ε₂.", "From 2.71 eV to 2.97 eV, ε₁ is negative for one polarisation and positive for another, and that is the widest of several such stretches. But to count as hyperbolic it has to be larger in size than ε₂ in both, and no such range is 0.05 eV wide. Within that stretch it comes nearest at 2.76 eV, where ε is 1.9 + 34i across c and −2.0 + 32i along c.", "The remaining notes are on the crystal's structure and ground state.", "The magnetic order is undecided, since the lowest states are too close to rank with confidence. DFT often gives a metal weak moments that the real one lacks, so this one's may not be real.", "The ground state leaves out spin–orbit coupling, which is strong on Ru, and can change or remove the moments, and with them the order and any gap."]}, "run_times": {"this_property": ["r²SCAN single point with independent-particle optics (10 atoms, 576 k-points, 288-point k-mesh for the optics, 176 bands, k·p interpolation between the k-points, spin-polarised): 2.1 min on 16 vCPUs (AMD EPYC)."]}}